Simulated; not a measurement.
{"formula": "Y5Pt3", "space_group": "P6_3/mcm", "property": "electron–phonon coupling and superconductivity", "method": {"name": "An attempt at harmonic phonons and their coupling to the electrons by linear response in PBEsol, with spin–orbit coupling", "program": "dft", "known_error": "In our tests on 11 heavy superconductors it gave 0.4 to 3.4 times the measured transition temperatures, and typically 0.8 times."}, "notes": ["The second relaxation has no spin–orbit coupling.", "It's in PBEsol since we don't run r²SCAN's linear response with spin–orbit coupling.", "The remaining notes are on the crystal's structure and ground state.", "A real form can lie above another if it is made at high pressure or temperature. DFT can also misrank two forms, as r²SCAN puts rutile above anatase, and hcp Co above bcc."], "values": {"electron_phonon_coupling_lambda": null, "superconducting_temperature_K": null}, "structure": {"cell": {"a": 8.445, "c": 6.193}, "sites": [["Y", "4d", "1/3", "2/3", 0], ["Y", "6g", 0.248, 0, 0.25], ["Pt", "6g", 0.6055, 0, 0.25]], "relaxed_in": "r²SCAN", "starting_structure": "a calculated one from the Materials Project"}, "ground_state": {"method": "r²SCAN", "program": "dft", "energy_above_hull_meV_per_atom": 41, "magnetic_order": "none"}, "notes_on_the_results": {"notes": ["No value is given. In PBEsol it has an imaginary harmonic phonon, of 4.8i meV at Γ. The crystal may distort, or be held by its atoms' own motion, or the functional may be wrong. A mode this small can also come from too few k-points. Over the two modes of that frequency, Y has 51% of the atoms' mean square displacement and Pt 49%. That displacement is 69% along c and 31% in the plane of a and b. Of the mean square motion between Y and its nearest neighbours (Pt and Y), 1% is along the bonds and the rest across them. For the linear response, the crystal was first relaxed again in PBEsol, where its volume is 3.5% smaller.", "The remaining notes are on the crystal's structure and ground state.", "The crystal lies 41 meV per atom above another structure of this formula, one from Alexandria in space group P4/ncc."]}, "run_times": {"this_property": ["PBEsol single point, 2 runs (16 atoms): 7 s (36 k-points) and 18 s (288 k-points) on 4 vCPUs (AMD EPYC).", "PBEsol relaxation (16 atoms, 150 k-points, 6 steps): 13 s on 16 vCPUs (AMD EPYC).", "PBEsol+SOC DFPT electron–phonon coupling with its ground state, Boltzmann resistivity and Eliashberg equations, stopped early after an imaginary phonon (16 atoms, 6×6×6 k-mesh, 2×2×2 q-mesh): 34 min on 60 vCPUs (Intel Xeon).", "Together these used 34 vCPU-hours."]}}